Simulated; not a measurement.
{"formula": "MnIrGa", "space_group": "Pnma", "property": "plasma frequency and Fermi velocity", "method": {"name": "r²SCAN", "program": "The DFT code and BoltzTraP2 26.3.1", "known_error": "In our tests on 28 metals, its plasma frequencies missed the measured ones by 13% in the median and were mostly too high, most of all in the magnets Fe and FeSn, at 1.7 and 2.6 times the measured."}, "notes": ["BoltzTraP2 interpolated the bands from 1242 irreducible k-points. The sums over the Fermi surface are at 300 K, without spin–orbit coupling. The plasma frequency is Drude's, unscreened. All electrons are taken to have one mean free path λ, which isn't calculated. Correlations that make electrons heavier are left out.", "These are the figures of the magnetic order that is given, and can change much with that order.", "The remaining notes are on the crystal's structure and ground state.", "A non-collinear magnetic order, of which none was calculated, may be lower.", "r²SCAN can give a metal moments that are too large, or that the real one lacks, and can choose the wrong order.", "r²SCAN's large moments on Mn made several metals' volumes over 5% too large in our tests."], "caution": "The crystal's structure or ground state is in some doubt; see the notes after the results.", "values": {"plasma_frequency_eV": 2.32, "rms_fermi_velocity_1e5_m_per_s": 2.94, "resistivity_times_mean_free_path_1e-16_ohm_m2": 28.9, "lowest_plasma_frequency_eV": 1.7, "highest_plasma_frequency_eV": 3.2, "resistivity_times_mean_free_path_along_best_axis_1e-16_ohm_m2": 16.4, "resistivity_times_mean_free_path_along_worst_axis_1e-16_ohm_m2": 47.8}, "structure": {"cell": {"a": 5.356, "b": 4.078, "c": 7.764}, "sites": [["Mn", "4c", 0.0548, 0.25, 0.2415], ["Ir", "4c", 0.1839, 0.25, 0.575], ["Ga", "4c", 0.1862, 0.25, 0.9064]], "relaxed_in": "r²SCAN", "starting_structure": "a calculated one from the Open Quantum Materials Database"}, "ground_state": {"method": "r²SCAN", "program": "dft", "energy_above_hull_meV_per_atom": 0, "magnetic_order": "antiferromagnetic"}, "notes_on_the_results": {"notes": ["The plasma frequency is 3.20 eV along b, 1.74 along c and 1.70 along a, with a root mean square of 2.32. On their own k-mesh, these sums have 0.34 states per eV and atom at the Fermi level.", "The resistivity times λ is 16.4 × 10⁻¹⁶ Ω m² along b, 45.9 along c and 47.8 along a, with a harmonic mean of 28.9.", "The remaining notes are on the crystal's structure and ground state.", "In its magnetic order, a distortion strains the crystal by up to 1.1% and shifts atoms by up to 0.03 Å, which is averaged out in the structure that is given."]}, "run_times": {"this_property": ["r²SCAN single point with band energies, 11 runs (24 atoms, 288 k-points, spin-polarised): from 61 s (bands at 65 k-points) to 3.5 min (bands at 172 k-points) on 16 vCPUs, summing to 23 min.", "BoltzTraP2, band interpolation and Boltzmann transport, 4 runs (24 atoms): from 4 s (16 bands, 65 irreducible k-points) to 9 s (18 bands, 1,242 irreducible k-points) on 4 vCPUs (Intel Xeon), summing to 22 s.", "Together these used 6.1 vCPU-hours."]}}